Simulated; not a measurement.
{"formula": "PbCd6O8", "space_group": "Fm-3m", "property": "band gap", "method": {"name": "HSE06, without phonons or spin–orbit coupling, but for the values that name the coupling", "program": "dft", "known_error": "In our tests on 31 oxides and halides of Zn, Cd, Ga, In, Ge, Sn or Sb, HSE06's gap was nearly always narrower than the measured one, by 0.55 eV on average."}, "notes": ["The change that spin–orbit coupling makes to the gap is from HSE06 made self-consistent with it."], "values": {"band_gap_eV": 1.28, "gap_type": "direct", "valence_top_at": "Γ", "conduction_bottom_at": "Γ", "least_direct_gap_eV": 1.28, "band_gap_with_spin_orbit_eV": 1.27, "least_direct_gap_with_spin_orbit_eV": 1.27}, "structure": {"cell": {"a": 9.423}, "sites": [["Pb", "4a", 0, 0, 0], ["Cd", "24d", 0, 0.25, 0.25], ["O", "8c", 0.25, 0.25, 0.25], ["O", "24e", 0.2314, 0, 0]], "relaxed_in": "r²SCAN", "starting_structure": "a calculated one from the Alexandria database"}, "ground_state": {"method": "r²SCAN", "program": "dft", "energy_above_hull_meV_per_atom": 27, "band_gap_eV": 0.42, "band_gap_with_spin_orbit_eV": 0.4, "magnetic_order": "none"}, "notes_on_the_results": {"notes": ["The coupling changes the ground state's gap by at most a third, and on average narrows its direct gaps by under a third of the least one, so the bands are taken not to be inverted by it."]}, "run_times": {"this_property": ["HSE06 single point (15 atoms, 4×4×4 k-mesh): 28 s on 16 vCPUs (Intel Xeon).", "HSE06+SOC single point (15 atoms, 4×4×4 k-mesh): 2.2 min on 16 vCPUs (Intel Xeon 6975P-C).", "Together these used 43 vCPU-minutes."]}}